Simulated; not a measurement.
{"formula": "Ag2Rh2TiS6", "space_group": "C2/m", "property": "electric field gradients and quadrupole couplings", "method": {"name": "r²SCAN", "program": "dft", "known_error": "In our tests on 74 crystals, 83 quadrupole couplings of various elements lay typically 10% from the measured ones, and within 25% four times in five, though small ones can be far off."}, "notes": ["The gradients are for atoms at rest. Vzz is the tensor's principal value of largest size. A coupling is the size of eQVzz/h, for the isotope's tabulated quadrupole moment Q (Stone, IAEA, INDC(NDS)-0833, 2021). A site's number counts its element's sites in the structure's order.", "The remaining notes are on the crystal's structure and ground state.", "r²SCAN puts Cu's and Ag's filled d levels too high, so such a compound's gap is typically 0.6 to 1.1 eV too narrow, and can close."], "structure": {"cell": {"a": 6.033, "b": 10.196, "c": 7.535, "beta": 117.27}, "sites": [["Ag", "4g", 0, 0.3223, 0], ["Rh", "4h", 0, 0.3323, 0.5], ["Ti", "2c", 0, 0, 0.5], ["S", "4i", 0.4509, 0, 0.7073], ["S", "8j", 0.0588, 0.1723, 0.2987]], "relaxed_in": "r²SCAN", "starting_structure": "a calculated one from the Alexandria database"}, "values": {"sites": {"Ag": {"Vzz_1e21_V_per_m2": 8.85, "asymmetry": 0.42}, "Rh": {"Vzz_1e21_V_per_m2": -0.59, "asymmetry": 0.16}, "Ti": {"Vzz_1e21_V_per_m2": -1.8, "asymmetry": 0.44, "Vzz_axis": "at 12° to its shortest bond (to S)", "isotope": "49Ti", "quadrupole_coupling_size_MHz": 10.7, "highest_NQR_line_MHz": 2.26}, "S1": {"Vzz_1e21_V_per_m2": -8.98, "asymmetry": 0.01, "isotope": "33S", "quadrupole_coupling_size_MHz": 15.1, "highest_NQR_line_MHz": 7.53}, "S2": {"Vzz_1e21_V_per_m2": -5.62, "asymmetry": 0.43, "isotope": "33S", "quadrupole_coupling_size_MHz": 9.43, "highest_NQR_line_MHz": 4.86}}}, "ground_state": {"method": "r²SCAN", "program": "dft", "energy_above_hull_meV_per_atom": 64, "magnetic_order": "none"}, "run_times": {"this_property": ["r²SCAN single point with electric field gradients (11 atoms, 192 k-points): 22 s on 4 vCPUs (AMD EPYC)."]}}